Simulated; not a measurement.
{"formula": "Ra3Sc4O9", "space_group": "R-3m", "property": "spin–orbit splittings at the band edges", "method": {"name": "r²SCAN with spin–orbit coupling", "program": "dft", "known_error": "In our tests on 11 semiconductors with no atom heavier than tellurium, r²SCAN's split-off energies were typically 5% under the measured ones (in Carrier and Wei, arXiv:cond-mat/0403409), while its gaps are usually too narrow, and its spin splittings have had only one test against measurement (Sakano et al., arXiv:1205.3005)."}, "notes": ["The bands, and so the gap, were made self-consistent with spin–orbit coupling, with no atom moved.", "The crystal has an inversion, which with time reversal keeps every level twofold, so no band's spins are split.", "Coordinates of k are in the reciprocal axes of the conventional cell.", "The remaining notes are on the crystal's structure and ground state.", "Nearly all the compounds of Ra from which the hull is built are copies of like elements' compounds, so a missing competing phase is likelier than usual.", "The gap in r²SCAN is typically 20 to 30% too narrow, by our tests."], "structure": {"cell": {"a": 5.859, "c": 23.972}, "sites": [["Ra", "3a", 0, 0, 0], ["Ra", "6c", 0, 0, 0.4231], ["Sc", "6c", 0, 0, 0.1578], ["Sc", "6c", 0, 0, 0.2822], ["O", "9e", 0.5, 0, 0], ["O", "18h", 0.1605, 0.8395, 0.7774]], "relaxed_in": "r²SCAN", "starting_structure": "a guess, made by putting other elements into another crystal's structure, with its cell estimated from like compounds, by learned potentials and a fit to DFT's volumes"}, "values": {"r²SCAN_gap_without_the_coupling_eV": 4.06, "r²SCAN_gap_with_the_coupling_eV": 3.97, "valence_top_at": "zone-boundary point k = (0, 0, 1.5)", "conduction_bottom_at": "Γ", "valence_spin_splitting_meV": 0, "valence_spin_splitting_coefficient_α_eV_Å": 0, "conduction_spin_splitting_meV": 0, "conduction_spin_splitting_coefficient_α_eV_Å": 0}, "ground_state": {"method": "r²SCAN", "program": "dft", "energy_above_hull_meV_per_atom": 0, "magnetic_order": "none"}, "notes_on_the_results": {"notes": ["Without the coupling, the valence edge at the zone-boundary point k = (0, 0, 1.5) has three levels within 53 meV. With it, the second pair of levels there lies 99 meV lower than the first, and the third 274 meV lower. The closest fit to one threefold level has a split-off energy of 220 meV. That doesn't count as a value, since the fit misses one of the levels by 31 meV.", "Without the coupling, the conduction edge isn't a threefold level that lies clear of the other bands, so it gets no split-off energy."]}, "run_times": {"this_property": ["r²SCAN+SOC single point with band energies (16 atoms, 49 k-points, with a search for the band edges over many further k-points): 1.8 min on 16 vCPUs (Intel Xeon)."]}}